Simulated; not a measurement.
{"formula": "SrFeBP2O8(OH)2", "space_group": "C2/c", "property": "altermagnetism and spin splitting", "method": {"name": "r²SCAN+U (U = 2.5 eV on Fe)", "program": "dft", "known_error": "Its classing of a given order agreed with a second analysis for all 137 antiferromagnets in our tests, and r²SCAN overstated the largest splitting by 40% in the one metal that we set against photoemission (Yang et al., arXiv:2405.12575)."}, "notes": ["These values belong to the calculated collinear order, which may well not be the real one, and another order would have others.", "A mean splitting is over a k-mesh with points where symmetry allows no splitting, which in our tests made it typically 5% too low, and can hide most of a small one.", "The remaining notes are on the crystal's structure and ground state.", "In our tests on oxides, the gap in r²SCAN with a U missed measured ones by 0.5 eV on average, and was about as often too wide as too narrow.", "r²SCAN+U can choose the wrong magnetic order, or give one to a crystal that really has none."], "structure": {"cell": {"a": 10.43, "b": 8.331, "c": 9.336, "beta": 117.18}, "sites": [["Sr", "4e", 0, 0.1505, 0.25], ["Fe", "4c", 0.25, 0.25, 0], ["H", "8f", 0.0208, 0.305, 0.5911], ["B", "4e", 0, 0.5363, 0.25], ["P", "8f", 0.2187, 0.0641, 0.6787], ["O", "8f", 0.0552, 0.3648, 0.8953], ["O", "8f", 0.1136, 0.4246, 0.2582], ["O", "8f", 0.1431, 0.1911, 0.5538], ["O", "8f", 0.1744, 0.1093, 0.1164], ["O", "8f", 0.1848, 0.083, 0.8221]], "relaxed_in": "r²SCAN+U (U = 2.5 eV on Fe)", "starting_structure": "a calculated one from the Materials Project"}, "values": {"is_altermagnet": true, "largest_spin_moment_within_a_sphere_μB": 4.07, "wave_type": "d", "mean_splitting_in_the_top_1_eV_of_filled_states_eV": 0.031, "mean_splitting_in_the_bottom_1_eV_of_empty_states_eV": 0.005, "largest_splitting_in_those_filled_states_eV": 0.246, "is_clearly_below_other_sorts_of_order": false, "best_other_order_less_best_altermagnet_meV_per_magnetic_atom": 0.2}, "ground_state": {"method": "r²SCAN+U", "program": "dft", "energy_above_hull_meV_per_atom": 0, "magnetic_order": "antiferromagnetic"}, "notes_on_the_results": {"notes": ["In the calculated order, spins are opposed in all of the Fe–Fe pairs at 5.17 Å and in all at 6.26 Å. The real crystal's pattern can be another.", "It is an altermagnet, of d-wave type. No translation or inversion takes one spin's atoms to the other's, but a twofold rotation does. So the two spins' bands are split, with a sign that changes across two surfaces through Γ. Of the orders that were searched, the best that isn't an altermagnet lies within 0.5 meV per Fe of it, which is too close to rank. That compares the best order of each sort on the structure and k-points of the search's rougher runs, and so leaves out what each gains by relaxing. An order that alternates from cell to cell is no altermagnet. For each of the 5 distinct ways to double the cell, the one that is most like this order was also run, with no atom moved from this order's own relaxed structure. The lowest of those, which alternates across the (1 1 −1) planes, lies 8.2 meV per Fe higher. The energy that is given for the best other order counts the lowest of the doubled cells too.", "The splittings leave out spin–orbit coupling, and are between each band and the same band of the other spin at its k-point. The largest splitting found in the top 1 eV of the filled states is 0.25 eV, between −1.20 and −0.95 eV from the valence top, at a point near k = (0.33, 0.33, −0.08). Bands are paired in order of energy, which understates a splitting where they cross. Here k is in the reciprocal axes of the conventional cell.", "The remaining notes are on the crystal's structure and ground state.", "The crystal's relaxation began in space group P-1 with 34 atoms in the primitive cell, and ended within 0.03 Å of the higher symmetry of space group C2/c."]}, "run_times": {"this_property": ["r²SCAN+U single point, 6 runs (spin-polarised): from 36 s (34 atoms, 96 k-points) to 2.4 min (68 atoms, 48 k-points) on 16 vCPUs, summing to 9.4 min."]}}